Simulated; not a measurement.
{"reaction": "SbH2(OMe) → SbH + MeOH", "what": "Reductive elimination of H–OMe from dihydrido(methoxo)antimony, in the gas", "ligands": {"OMe": "methoxo"}, "about": "Each species is calculated as one uncharged molecule in vacuum, in its lowest form found, whatever its form in a real solid, liquid or vapour. Molecules are chosen to fill series, and some have never been made.", "series": ["Reductive elimination of H–OMe from MH2(OMe), in the gas", "Reductive elimination of H–X from SbH2X, in the gas"], "method": {"program": "The DFT code, in Gaussian basis sets, with all electrons and scalar relativity (X2C).", "structures": "Shapes, conformers and spins were searched with the learned potential OrbMol-v2. The lowest few of each spin were then relaxed in PBE0-D3(BJ), which also gave the harmonic vibrations. That used x2c-TZVPPall on C and H, and the energies' basis on other atoms.", "energies": "Single points on those structures, each with a search for lower electronic states, in x2c-TZVPPall (quadruple zeta from K on) with added diffuse functions, and with no counterpoise correction. Open shells are unrestricted, and so is a singlet where that lowers it. Each species has the spin that is lowest in ωB97M-V, which is the main method. ωB97M(2) is a double hybrid.", "CCSD(T)": "On restricted Hartree–Fock orbitals, in x2c-TZVPPall, plus MP2's change on going to x2c-QZVPPall with added diffuse functions. Hf to Hg instead have cc-pwCVTZ-PP and cc-pwCVQZ-PP, with core potentials. The valence is correlated, with any shells just under it, and the rest is frozen. It isn't extrapolated to a complete basis.", "thermal_terms": "An ideal gas at 1 bar, of rigid rotors with PBE0-D3(BJ)'s unscaled harmonic vibrations. The entropy of modes under about 100 cm⁻¹ is damped by Grimme's formula. Only one conformer counts, so entropies and free energies of floppy molecules are rough. All the methods share these terms, and the spin–orbit shift.", "charges_and_bond_orders": "Intrinsic charges and spin populations come from the DFT code's own form of intrinsic atomic orbitals, and bond orders are Wiberg–Mayer indices in similar orbitals.", "spin_orbit_coupling": "Its shift is that of self-consistent two-component PBE0, in a triple-zeta basis with spin–orbit core potentials on heavy atoms. A light degenerate radical has its first-order lowering instead, and a free F, Cl or Br atom has its hydride's shift plus that lowering (an atom's from the DFT code's built-in PBE atom)."}, "check_against_measurements": "This reaction counts as unchecked, as the check had too few cases like it. On 16 measured enthalpies of reductive elimination (of H2, CH4, SiH4 or a halogen, mostly from groups 13 and 14), ωB97M-V is off by a mean of 11 kJ/mol (3.7%), and passes the marks that were set beforehand.", "check_of_the_search": "Of 139 random reactions that were searched again, with 2.5 times the effort and other random starts, 0 of 263 species and 2 of 32 saddles came out over 4 kJ/mol lower. The largest fall in a barrier was 41 kJ/mol (13%). The reaction enthalpies moved by a mean of 0.1 kJ/mol (0.04%). That leaves out 1 whose repeat hadn't ended.", "products_less_reactants": {"enthalpy_at_298_K_kJ_per_mol": {"ωB97M-V": 94.1, "PBE0-D3(BJ)": 92.8, "r²SCAN-D4": 95.9, "ωB97M(2)": 100.2, "CCSD(T)": 91.0}, "agreement": "The 5 values agree on its sign. They span 9 kJ/mol, or 10% of ωB97M-V's.", "its_parts_kJ_per_mol": {"ωB97M-V electronic energy": 91.5, "spin–orbit shift": -4.4, "PBE0-D3(BJ) zero-point energy": 2.1, "heating to 298 K": 4.9}, "PBE0-D3(BJ)_entropy_at_298_K_J_per_mol_K": 141, "ωB97M-V_Gibbs_energy_at_1_bar_kJ_per_mol": {"298 K": 52, "500 K": 23, "700 K": -5}, "D3(BJ)_dispersion's_part_of_PBE0's_value_kJ_per_mol": 7.1}, "barrier": {"path": "One step, in the reactant's spin, in which a hydrogen moves from the centre to the ligand, which leaves. No other mechanism was searched, and one may be faster. No saddle in the product's spin was searched, nor the crossing to it, so the real rate may be higher or lower by powers of ten.", "search": "It's the lowest found in 16 tries with the learned potential OrbMol-v2, refined in PBE0-D3(BJ). It was followed downhill to both sides in PBE0-D3(BJ) too.", "check_against_measurements": "This reaction counts as unchecked, as the check had too few cases like it. A check on 9 measured activation energies (of β-hydride elimination from alkyls of B, Al and Ga, and of the decay of SiH4, Si2H6 and GeH4) missed its marks, as only 5 gave a saddle in PBE0. With ωB97M-V added for such saddles, 9 of the same cases give one, and ωB97M-V is off by a mean of 10 kJ/mol (6.3%), and most on Si2H6, whose saddle lies under its products. Its changes between like molecules are 83% off, and too few are clear for a verdict.", "notes": ["The saddle is a singlet, and leads to products of that spin or to their complex. Reaching the triplet product needs a change of spin, and a saddle in that spin may lie lower."], "from_the_separate_reactants_to_the_saddle_without_tunnelling": {"enthalpy_at_298_K_kJ_per_mol": {"ωB97M-V": 197.7, "PBE0-D3(BJ)": 188.0, "r²SCAN-D4": 182.3, "ωB97M(2)": 195.7, "CCSD(T)": 190.9}, "agreement": "The 5 values agree on its sign. They span 15 kJ/mol, or 8% of ωB97M-V's.", "its_parts_kJ_per_mol": {"ωB97M-V electronic energy": 204.9, "spin–orbit shift": -1.9, "PBE0-D3(BJ) zero-point energy": -5.0, "heating to 298 K": -0.3}, "PBE0-D3(BJ)_entropy_at_298_K_J_per_mol_K": 4, "ωB97M-V_Gibbs_energy_at_1_bar_kJ_per_mol": {"298 K": 197, "500 K": 196, "700 K": 196}, "D3(BJ)_dispersion's_part_of_PBE0's_value_kJ_per_mol": -0.1}, "saddle_in_PBE0-D3(BJ)": {"imaginary_wavenumber_cm⁻¹": 1496, "breaking": [{"bond": "Sb–H", "length_Å": 1.815, "order": 0.66}, {"bond": "Sb–O", "length_Å": 2.171, "order": 0.71}], "forming": [{"bond": "O–H", "length_Å": 1.355, "order": 0.29}], "moving_hydrogen's_intrinsic_charge_e": 0.18, "centre's_intrinsic_charge_e": 0.28, "atoms_Å": "Sb 0.000 0.000 0.000; H 1.198 -0.561 -1.243; H -0.376 -1.643 0.324; C -0.419 -1.634 -2.565; O 0.173 -0.433 -2.120; H -1.507 -1.583 -2.455; H -0.165 -1.771 -3.619; H -0.055 -2.498 -1.998"}}, "rates": {"method": "Transition-state theory for this one path, with no tunnelling or recrossing. It's capped where the step or its reverse would outrun the collisions of hard spheres 5 Å across. No saddle in the product's spin was searched, nor the crossing to it, so the real rate may be higher or lower by powers of ten. It's the forward rate alone, in the high-pressure limit, so a small molecule at a reactor's pressure can be far slower, and a surface far faster. The rates aren't checked against measurements, and an error of 10 kJ/mol changes one 8-fold at 300 °C. The methods share their entropies, whose error can be tenfold too, and isn't in the spread.", "200 °C": {"log10_of_the_rate_per_s": {"ωB97M-V": -8.6, "PBE0-D3(BJ)": -7.6, "r²SCAN-D4": -6.9, "ωB97M(2)": -8.4, "CCSD(T)": -7.9}, "spread_across_methods_in_powers_of_ten": 1.7, "in_ωB97M-V": {"set_by": "the saddle", "ΔH_kJ_per_mol": 197, "log10_of_the_prefactor_of_exp(−ΔH/RT)_per_s": 13.1}}, "300 °C": {"log10_of_the_rate_per_s": {"ωB97M-V": -4.8, "PBE0-D3(BJ)": -3.9, "r²SCAN-D4": -3.4, "ωB97M(2)": -4.6, "CCSD(T)": -4.1}, "spread_across_methods_in_powers_of_ten": 1.4, "in_ωB97M-V": {"set_by": "the saddle", "ΔH_kJ_per_mol": 196, "log10_of_the_prefactor_of_exp(−ΔH/RT)_per_s": 13.1}}, "400 °C": {"log10_of_the_rate_per_s": {"ωB97M-V": -2.0, "PBE0-D3(BJ)": -1.3, "r²SCAN-D4": -0.8, "ωB97M(2)": -1.9, "CCSD(T)": -1.5}, "spread_across_methods_in_powers_of_ten": 1.2, "in_ωB97M-V": {"set_by": "the saddle", "ΔH_kJ_per_mol": 196, "log10_of_the_prefactor_of_exp(−ΔH/RT)_per_s": 13.2}}}, "species": [{"species": "SbH2(OMe)", "name": "dihydrido(methoxo)antimony", "formula": "CH5OSb", "spin": "singlet", "starts_relaxed": {"by the learned potential": 24, "by DFT, until clearly higher": 3}, "in_PBE0-D3(BJ)": {"bonds_to_the_centre": [{"ligand": "H", "count": 2, "distances_Å": {"Sb–H": 1.724}, "bond_order": 0.94, "relaxed_force_constant_N_per_m": 213, "ligand's_intrinsic_charge_e": -0.13}, {"ligand": "OMe", "count": 1, "distances_Å": {"Sb–O": 1.961}, "bond_order": 0.77, "relaxed_force_constant_N_per_m": 315, "ligand's_intrinsic_charge_e": -0.47}], "angles_degrees": {"H–Sb–H": [89], "H–Sb–O": [95]}, "centre's_charge_e": {"intrinsic": 0.72, "Bader": 1.32}, "dipole_moment_D": 1.08, "highest_filled_level_eV": -7.66, "orbital_gap_eV": 6.51, "zero_point_energy_kJ_per_mol": 144.6, "entropy_at_298_K_J_per_mol_K": 309, "strongest_harmonic_infrared_bands_[cm⁻¹,km/mol]": [[555, 75], [694, 43], [1107, 167], [1907, 385], [2991, 61]], "atoms_Å": "Sb 0.000 0.000 0.000; H 1.203 -1.235 0.006; H -1.127 -1.117 0.675; C -0.748 -1.596 -2.319; O -0.548 -0.282 -1.861; H -1.539 -2.109 -1.758; H -1.046 -1.546 -3.370; H 0.166 -2.198 -2.245"}}, {"species": "SbH", "name": "antimony monohydride", "formula": "HSb", "spin": "triplet", "⟨S²⟩_in_ωB97M-V": 2.005, "spins_tried": ["singlet", "triplet"], "starts_relaxed": {"by the learned potential": 18, "by DFT, until clearly higher": 2}, "in_PBE0-D3(BJ)": {"bonds_to_the_centre": [{"ligand": "H", "count": 1, "distances_Å": {"Sb–H": 1.716}, "bond_order": 0.99, "relaxed_force_constant_N_per_m": 221, "ligand's_intrinsic_charge_e": -0.08}], "centre's_charge_e": {"intrinsic": 0.08, "Bader": 0.33}, "centre's_intrinsic_spin_population": 2.05, "dipole_moment_D": 0.19, "highest_filled_level_eV": -6.46, "orbital_gap_eV": 3.59, "zero_point_energy_kJ_per_mol": 11.6, "entropy_at_298_K_J_per_mol_K": 212, "strongest_harmonic_infrared_bands_[cm⁻¹,km/mol]": [[1936, 176]], "atoms_Å": "Sb 0.000 0.000 0.000; H -1.532 -0.690 0.351"}}, {"species": "MeOH", "name": "methanol", "formula": "CH4O", "smiles": "CO", "spin": "singlet"}], "run_times": ["search over shapes, conformers and spins, with the learned potential OrbMol-v2, 3 runs (2 to 8 atoms): 10 to 34 s each on 4 vCPUs (AMD EPYC).", "PBE0-D3(BJ) relaxations and vibrations, in the DFT code, 3 runs (2 to 8 atoms): 16 to 157 s each on 4 vCPUs (AMD EPYC).", "single points in four functionals, with PBE0's charges and bond orders, in the DFT code, 4 runs (2 to 8 atoms): 19 to 80 s each on 4 vCPUs (AMD EPYC).", "PBE0 single points without and with spin–orbit coupling, in the DFT code, 4 runs (2 to 8 atoms): 5 to 9 s each on 4 vCPUs (AMD EPYC).", "CCSD(T) in a triple-zeta basis, and MP2 in a quadruple-zeta one, in the DFT code, 2 runs (8 atoms): 25 to 26 s each on 8 vCPUs (AMD EPYC).", "CCSD(T) in a triple-zeta basis, and MP2 in a quadruple-zeta one, in the DFT code, 2 runs (2 to 6 atoms): 5 to 8 s each on 4 vCPUs (AMD EPYC).", "search for the saddle point, with the learned potential OrbMol-v2 (8 atoms): 70 s on 4 vCPUs (Intel Xeon).", "PBE0-D3(BJ) saddle search and vibrations, in the DFT code (8 atoms): 198 s on 4 vCPUs (AMD EPYC)."]}